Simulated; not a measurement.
{"formula": "Ni4Pd2Pt", "space_group": "Cmmm", "property": "Bader charges", "method": {"name": "r²SCAN, with Bader's analysis of the density", "program": "our DFT code", "known_error": "In our tests on over 100 crystals, our DFT code's and VASP's mean charges of an element differed by 0.01 e in the median, and by about 0.3 e at most, in perchlorates, where our DFT code's match a calculation with all the electrons."}, "notes": ["A Bader charge is not an oxidation state: in a salt it's usually smaller, and in an alloy it also counts how the atoms share the space.", "Our own script averages the atoms' charges, and gives any maximum of the density on a bond between two like atoms of a non-metal or metalloid to those atoms.", "Electrons between the atoms, as in an electride, count as an atom's unless the density has a maximum there.", "The values leave out spin–orbit coupling.", "The remaining notes are on the crystal's structure and ground state.", "r²SCAN can give a metal moments that are too large, or that the real one lacks, and can choose the wrong order."], "caution": "The crystal's structure or ground state is in some doubt; see the notes after the results.", "values": {"mean_charges_e": {"Ni": 0.18, "Pd": -0.16, "Pt": -0.42}, "mean_basin_volumes_Å3": {"Ni": 10.5, "Pd": 15.8, "Pt": 16.1}}, "structure": {"cell": {"a": 2.669, "b": 25.282, "c": 2.661}, "sites": [["Ni", "4i", 0, 0.0725, 0], ["Ni", "4j", 0, 0.3675, 0.5], ["Pd", "4i", 0, 0.2031, 0], ["Pt", "2c", 0.5, 0, 0.5]], "relaxed_in": "r²SCAN", "starting_structure": "a calculated one from the Alexandria database"}, "ground_state": {"method": "r²SCAN", "program": "our DFT code", "energy_above_hull_meV_per_atom": 81, "magnetic_order": "ferromagnetic", "kind_of_order_is_decided_in_this_method": false}, "notes_on_the_results": {"notes": ["The remaining notes are on the crystal's structure and ground state.", "The magnetic order is undecided, since the lowest states are too close to rank with confidence."]}, "run_times": {"this_property": ["Our DFT code, r²SCAN single point with Bader charges (7 atoms, 936 k-points, spin-polarised): 61 s on 16 vCPUs (Intel Xeon)."]}}